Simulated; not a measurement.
{"formula": "CaTi2Bi2O", "space_group": "P4/mmm", "property": "altermagnetism and spin splitting", "method": {"name": "r²SCAN", "program": "dft", "known_error": "Its classing of a given order agreed with a second analysis for all 137 antiferromagnets in our tests, so it is as sure as the calculated order and structure."}, "notes": ["These values belong to the calculated collinear order, which may well not be the real one, and another order would have others.", "In the calculated order, spins are opposed in half of the Ti–Ti pairs at 2.87 Å and in half at 4.06 Å. The real crystal's pattern can be another.", "The values leave out spin–orbit coupling.", "The remaining notes are on the crystal's structure and ground state.", "r²SCAN can give a metal moments that are too large, or that the real one lacks, and can choose the wrong order."], "caution": "The crystal's structure or ground state is in some doubt; see the notes after the results.", "structure": {"cell": {"a": 4.056, "c": 8.138}, "sites": [["Ca", "1a", 0, 0, 0], ["Ti", "2e", 0, 0.5, 0.5], ["Bi", "2h", 0.5, 0.5, 0.233], ["O", "1b", 0, 0, 0.5]], "relaxed_in": "r²SCAN", "starting_structure": "a calculated one, made by putting other elements into a structure from the Materials Project or the Crystallography Open Database and relaxing it with the learned potential PET-OMat"}, "values": {"is_altermagnet": false, "largest_spin_moment_within_a_sphere_μB": 0.51}, "ground_state": {"method": "r²SCAN", "program": "dft", "energy_above_hull_meV_per_atom": 54, "magnetic_order": "antiferromagnetic"}, "notes_on_the_results": {"notes": ["It isn't an altermagnet, since a translation takes one spin's atoms to the other's, which makes the two spins' bands the same at every k-point. None of the orders that were searched is one.", "The remaining notes are on the crystal's structure and ground state.", "In its magnetic order, a distortion strains the crystal by up to 1.1% and shifts atoms by up to 0.05 Å, which is averaged out in the structure that is given."]}}